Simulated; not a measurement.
{"formula": "LaAuS2", "space_group": "P2_1/m", "property": "relaxed structure and formation energy", "method": {"name": "r²SCAN+rVV10", "program": "dft"}, "notes": ["The values with spin–orbit coupling rest on a further run, with no atom moved. All the others leave it out.", "The hull is built from a list of measured and predicted phases of these elements, in the same method. Most of those were relaxed by a learned potential and then loosely by DFT, which in a few left the potential's cell as it was.", "In our tests the cohesive energies of 22 transition metals missed by 0.4 eV per atom on average, and a compound carries its elements' errors in proportion.", "A label such as S1 counts that element's sites, in the structure's order.", "The formation energy is relative to double hcp La, fcc Au and orthorhombic S₈.", "The gap in r²SCAN+rVV10 is typically 20 to 30% too narrow, by our tests."], "caution": "Some of these results are doubtful; see the notes after them.", "structure": {"cell": {"a": 4.414, "b": 5.676, "c": 8.832, "beta": 88.1}, "sites": [["La", "2e", 0.2339, 0.25, 0.6387], ["Au", "2a", 0, 0, 0], ["S", "2e", 0.7539, 0.25, 0.4249], ["S", "2e", 0.7172, 0.25, 0.8525]], "relaxed_in": "r²SCAN+rVV10", "before_relaxation": {"source": "a calculated one from the Alexandria database", "space_group": "P2_1/m", "cell": {"a": 4.493, "b": 5.669, "c": 10.136, "beta": 101.87}, "sites": [["La", "2e", 0.3077, 0.25, 0.6251], ["Au", "2a", 0, 0, 0], ["S", "2e", 0.7227, 0.25, 0.4407], ["S", "2e", 0.8949, 0.25, 0.8124]]}}, "values": {"formation_energy_eV_per_atom": -1.498, "energy_above_hull_meV_per_atom": 140, "cohesive_energy_eV_per_atom": 5.05, "band_gap_eV": 1.27, "gap_is_direct": false, "least_direct_gap_eV": 1.51, "density_g_per_cm3": 6.01, "volume_Å3_per_atom": 27.64, "magnetic_order": "none", "formation_energy_with_spin_orbit_eV_per_atom": -1.49, "band_gap_with_spin_orbit_eV": 1.18, "least_direct_gap_with_spin_orbit_eV": 1.41, "dimensions_of_bonding": 3, "is_polar": false, "nearest_neighbours_Å": {"Au–S": 2.32, "La–S": 2.88}, "neighbours": {"La": "6 S at 2.88 to 2.92 Å [LaS₆ octahedron, angles 81 to 99°]", "Au": "2 S at 2.32 Å (180° apart) and 2 Au at 2.84 Å", "S1": "4 La (1 at 2.88, 2 at 2.89 and 1 at 2.92 Å)", "S2": "2 Au at 2.32 Å (75° apart) and 2 La at 2.90 and 2.91 Å"}, "shortest_distances_of_other_pairs_Å": {"La–Au": 3.61}, "lowest_mixture_of_other_formulas": [{"formula": "LaS2", "space_group": "Pnma", "share_of_atoms": 0.75, "formation_energy_eV_per_atom": -2.184, "structure_is_from": "the Materials Project"}, {"formula": "Au", "share_of_atoms": 0.25}], "energy_above_that_mixture_meV_per_atom": 140}, "notes_on_the_results": {"notes": ["DFT reaches this structure both by itself and after a learned potential has taken the relaxation's first steps. No distortion of lower symmetry was looked for, except any that an order of spins or orbitals brings, so the crystal may be unstable against one.", "The crystal's relaxation moved far from the starting structure.", "Through its 6 S, La shares edges with 6 La, and corners with 2 La (La–S–La 158°). That count leaves out Au.", "Another structure of this formula, one from Alexandria in space group Pnnm, lies 82 meV per atom below the crystal. That structure has a formation energy of −1.580 eV per atom and 25.1 Å³ per atom, and is listed with 8 atoms in its primitive cell. On its own mesh of k-points, that structure's gap is 2.0 eV in r²SCAN+rVV10.", "No moments survive from a start with parallel spins.", "The band gap is indirect, from the zone-boundary point k = (0.5, 0, 0.5) to Γ. The least direct gap lies at Γ. Here k is in the reciprocal axes of the conventional cell."], "on_the_method": {"known_error": "On compounds with a large volume per atom in our tests, it missed measured formation enthalpies by 0.06 eV per atom and volumes by 1.7% on average. Its competing phases and elements may have used any of our builds. Put on one zero, their energies agreed within 0.13 meV per atom in nine of ten, but about one magnetic run in fifty ended in another state."}}, "run_times": {"relaxation_and_ground_state": ["The learned potential PET-MAD, first guess at the structure, which DFT may not use (8 atoms): 13 s on 4 vCPUs (AMD EPYC).", "r²SCAN+rVV10 single point, 4 runs (8 atoms): from 6 s (30 k-points) to 21 s (180 k-points) on 4 vCPUs (Intel Xeon), summing to 57 s.", "r²SCAN+rVV10 relaxation, 3 runs (8 atoms): from 7 s (30 k-points, 2 steps) to 23 s (30 k-points, 10 steps) on 4 vCPUs (Intel Xeon), summing to 48 s.", "r²SCAN+rVV10 single point with band energies (8 atoms, 40 k-points, bands at 95 k-points): 9 s on 16 vCPUs (Intel Xeon).", "r²SCAN+rVV10 single point with band energies, 2 runs (8 atoms, 40 k-points): 8 s (bands at 10 k-points) and 13 s (bands at 40 k-points) on 4 vCPUs (Intel Xeon).", "r²SCAN+rVV10+SOC single point with band energies (8 atoms, 30 k-points, bands at 13 k-points): 7 s on 16 vCPUs (Intel Xeon).", "Together these used 14 vCPU-minutes."]}}